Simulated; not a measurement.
{"formula": "Sr2PtZn", "space_group": "P2_1/m", "property": "relaxed structure and formation energy", "method": {"name": "r²SCAN", "program": "our DFT code", "known_error": "On alloys and other crystals with few anions or none in our tests, it missed measured formation enthalpies by 0.05 eV per atom and volumes by 1.5% on average. Its competing phases and elements may have used any of our builds. Put on one zero, their energies agreed within 0.13 meV per atom in nine of ten, but about one magnetic run in fifty ended in another state."}, "notes": ["A learned potential took the relaxation's first steps, and DFT finished it. No distortion of lower symmetry was looked for, except any that an order of spins or orbitals brings, so the crystal may be unstable against one.", "The values with spin–orbit coupling rest on a further run, with no atom moved. All the others leave it out. In our tests on six compounds, our DFT code and VASP differed by 0.01 eV per atom on average in the coupling's effect on the formation energy.", "The hull is built from a list of measured and predicted phases of these elements, in the same method. Most of those were relaxed by a learned potential and then loosely by DFT, which in a few left the potential's cell as it was.", "In our tests the cohesive energies of 22 transition metals missed by 0.4 eV per atom on average, and a compound carries its elements' errors in proportion.", "The states at the Fermi level are averaged over about 0.1 eV.", "A label such as Sr1 counts that element's sites, in the structure's order.", "The formation energy is relative to fcc Sr (ferromagnetic in r²SCAN, unlike the real metal; the moments lower that metal by about 8 meV per Sr atom), fcc Pt and hcp Zn."], "values": {"formation_energy_eV_per_atom": -0.639, "energy_above_hull_meV_per_atom": 0, "cohesive_energy_eV_per_atom": 3.32, "band_gap_eV": 0.0, "states_at_fermi_level_per_eV_per_atom": 0.57, "unenhanced_sommerfeld_coefficient_mJ_per_K2_per_mol_of_atoms": 1.34, "density_g_per_cm3": 6.32, "volume_Å3_per_atom": 28.61, "magnetic_order": "none", "formation_energy_with_spin_orbit_eV_per_atom": -0.616, "band_gap_with_spin_orbit_eV": 0.0, "states_at_fermi_level_with_spin_orbit_per_eV_per_atom": 0.56, "dimensions_of_bonding": 3, "is_polar": false, "nearest_neighbours_Å": {"Pt–Zn": 2.57, "Sr–Zn": 3.17}, "neighbours": {"Sr1": "4 Zn (1 at 3.17, 2 at 3.34 and 1 at 3.49 Å), 3 Pt (1 at 3.19 and 2 at 3.26 Å) and 4 Sr (2 at 3.86 and 2 at 4.02 Å)", "Sr2": "3 Zn (1 at 3.18 and 2 at 3.33 Å), 4 Pt (1 at 3.26, 2 at 3.28 and 1 at 3.46 Å) and 6 Sr (2 at 3.92, 2 at 4.00 and 2 at 4.02 Å)", "Pt": "2 Zn at 2.57 Å (119° apart) and 7 Sr at 3.19 to 3.46 Å", "Zn": "2 Pt at 2.57 Å (119° apart) and 7 Sr at 3.17 to 3.49 Å"}, "lowest_mixture_of_other_formulas": [{"formula": "Sr3Pt2Zn3", "space_group": "Cmcm", "share_of_atoms": 0.533, "formation_energy_eV_per_atom": -0.644, "structure_is_from": "Alexandria"}, {"formula": "Sr7Pt3", "space_group": "Pnma", "share_of_atoms": 0.333, "formation_energy_eV_per_atom": -0.664, "structure_is_from": "the Materials Project"}, {"formula": "Sr4PtZn3", "space_group": "Pmm2", "share_of_atoms": 0.133, "formation_energy_eV_per_atom": -0.419, "structure_is_from": "Alexandria"}], "energy_above_that_mixture_meV_per_atom": -19}, "structure": {"cell": {"a": 6.184, "b": 4.428, "c": 8.837, "beta": 108.94}, "sites": [["Sr", "2e", 0.1992, 0.25, 0.4242], ["Sr", "2e", 0.724, 0.25, 0.934], ["Pt", "2e", 0.1693, 0.25, 0.7777], ["Zn", "2e", 0.659, 0.25, 0.2766]], "relaxed_in": "r²SCAN", "before_relaxation": {"source": "a guess, made by putting other elements into another crystal's structure, and relaxing or resizing it with learned potentials", "space_group": "P2_1/m", "cell": {"a": 6.143, "b": 4.396, "c": 8.812, "beta": 108.5}, "sites": [["Sr", "2e", 0.1987, 0.25, 0.4219], ["Sr", "2e", 0.7247, 0.25, 0.9361], ["Pt", "2e", 0.1664, 0.25, 0.779], ["Zn", "2e", 0.6564, 0.25, 0.2786]]}}, "notes_on_the_results": {"notes": ["Learned potentials relaxed some other structures of this formula and put them higher, and DFT didn't calculate them, so one may still be lower. The nearest are in space groups R3m and Fm-3m, and are estimated to lie about 35 and 180 meV per atom higher.", "The relaxed crystal is itself among the listed phases, one built by analogy with a form of Sr₂PtCu.", "No lower state came from starting with parallel or opposed spins."]}, "run_times": {"relaxation_and_ground_state": ["The learned potential PET-MAD, first guess at the structure, which DFT may not use (8 atoms): 12 s on 4 vCPUs (AMD EPYC).", "Our DFT code, r²SCAN single point, 10 runs (8 atoms): from 12 s (144 k-points, light settings) to 48 s (150 k-points, spin-polarised, light settings) on 4 vCPUs (AMD EPYC), summing to 4.0 min.", "Our DFT code, r²SCAN single point, 3 runs: from 11 s (8 atoms, 378 k-points) to 18 s (16 atoms, 84 k-points, spin-polarised, light settings) on 16 vCPUs (AMD EPYC), summing to 43 s.", "Our DFT code, r²SCAN relaxation (8 atoms, 168 k-points, 5 steps): 16 s on 16 vCPUs (AMD EPYC).", "Our DFT code, r²SCAN single point with band energies (8 atoms, 200 k-points, bands at 306 k-points): 14 s on 16 vCPUs (AMD EPYC).", "Our DFT code, r²SCAN single point with density of states (8 atoms, 96 k-points, 768-point k-mesh for the density of states): 10 s on 16 vCPUs (AMD EPYC).", "Our DFT code, r²SCAN+SOC single point with density of states (8 atoms, 96 k-points, 768-point k-mesh for the density of states): 40 s on 16 vCPUs (AMD EPYC).", "Together these used 50 vCPU-minutes."]}}